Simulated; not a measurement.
{"formula": "BaMnP2Se8", "space_group": "P-3", "property": "Bader charges", "method": {"name": "r²SCAN+rVV10, with Bader's analysis of the density", "program": "our DFT code", "known_error": "In our tests on over 100 crystals, our DFT code's and VASP's mean charges of an element differed by 0.01 e in the median, and by about 0.3 e at most, in perchlorates, where our DFT code's match a calculation with all the electrons."}, "notes": ["Sites are numbered by element in the order of the structure's list, and are given only where an element's atoms differ by 0.05 e or more.", "A Bader charge is not an oxidation state: in a salt it's usually smaller, and in an alloy it also counts how the atoms share the space.", "Our own script averages the atoms' charges, and gives any maximum of the density on a bond between two like atoms of a non-metal or metalloid to those atoms.", "Electrons between the atoms, as in an electride, count as an atom's unless the density has a maximum there.", "The remaining notes are on the crystal's structure and ground state.", "r²SCAN+rVV10 can give a metal moments that are too large, or that the real one lacks, and can choose the wrong order."], "caution": "The crystal's structure or ground state is in some doubt; see the notes after the results.", "values": {"mean_charges_e": {"Ba": 1.5, "Mn": 1.14, "P": 0.48, "Se": -0.45}, "charges_of_unlike_sites_e": {"Se1": -0.51, "Se2": -0.43}, "mean_basin_volumes_Å3": {"Ba": 27.3, "Mn": 10.6, "P": 15.3, "Se": 28.2}}, "structure": {"cell": {"a": 6.172, "c": 8.914}, "sites": [["Ba", "1a", 0, 0, 0], ["Mn", "1b", 0, 0, 0.5], ["P", "2d", "1/3", "2/3", 0.2666], ["Se", "2d", "1/3", "2/3", 0.0244], ["Se", "6g", 0.0184, 0.3299, 0.6697]], "relaxed_in": "r²SCAN+rVV10", "starting_structure": "a calculated one from the Alexandria database"}, "ground_state": {"method": "r²SCAN+rVV10", "program": "our DFT code", "energy_above_hull_meV_per_atom": 104, "magnetic_order": "ferromagnetic", "kind_of_order_is_decided_in_this_method": false}, "notes_on_the_results": {"notes": ["The remaining notes are on the crystal's structure and ground state.", "The magnetic order is undecided, since the lowest states are too close to rank with confidence.", "The ground state's bands, in r²SCAN+rVV10, touch or overlap only slightly, and that functional can close a real gap."]}, "run_times": {"this_property": ["Our DFT code, r²SCAN+rVV10 single point with Bader charges (12 atoms, 384 k-points, spin-polarised): 55 s on 16 vCPUs (AMD EPYC)."]}}